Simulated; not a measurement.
{"formula": "YSc2MgPt2", "space_group": "P-3m1", "property": "electric field gradients and quadrupole couplings", "method": {"name": "r²SCAN", "program": "dft", "known_error": "These runs use's own PAW data, which differ from the ground state's."}, "notes": ["The gradients are for atoms at rest. Vzz is the tensor's principal value of largest size. A coupling is the size of eQVzz/h, for the isotope's tabulated quadrupole moment Q (Stone, IAEA, INDC(NDS)-0833, 2021).", "Spin–orbit coupling is left out, which can move the gradients at and beside Pt. In our tests it moved some heavy elements' by next to nothing, and Bi's in Bi₂Se₃ by over half.", "We haven't compared a gradient at Pt with measurement, so the known error doesn't cover it."], "caution": "Some of these results are doubtful; see the notes after them.", "values": {"sites": {"Y": {"Vzz_1e21_V_per_m2": -3.48, "asymmetry": 0.0}, "Sc": {"Vzz_1e21_V_per_m2": 1.82, "asymmetry": 0.0, "isotope": "45Sc", "quadrupole_coupling_size_MHz": 9.68, "highest_NQR_line_MHz": 2.07}, "Mg": {"Vzz_1e21_V_per_m2": -0.6, "asymmetry": 0.0, "isotope": "25Mg", "quadrupole_coupling_size_MHz": 2.91, "highest_NQR_line_MHz": 0.872}, "Pt": {"Vzz_1e21_V_per_m2": 13.0, "asymmetry": 0.0, "Vzz_axis": "along c (towards a neighbouring Sc)"}}}, "structure": {"cell": {"a": 4.71, "c": 6.382}, "sites": [["Y", "1a", 0, 0, 0], ["Sc", "2d", "1/3", "2/3", 0.3201], ["Mg", "1b", 0, 0, 0.5], ["Pt", "2d", "1/3", "2/3", 0.7477]], "relaxed_in": "r²SCAN", "starting_structure": "a calculated one from the Alexandria database"}, "ground_state": {"method": "r²SCAN", "program": "dft", "energy_above_hull_meV_per_atom": 60, "magnetic_order": "none"}, "notes_on_the_results": {"notes": ["By Löwdin's projections in the DFT code, Pt's d orbitals hold 9.06 electrons, and dxy + dx²−y² − (dxz + dyz)/2 − dz² is −0.02, with z along the axis of Vzz. These counts move charge from anions to cations, so they compare only between sites with like neighbours, and to about 0.03 electron. A positive imbalance makes Vzz more positive, but uneven p orbitals, which aren't counted, often outweigh it.", "The gradient at Pt is what is left of large parts that cancel.", "At Y, Sc and Mg, a coarser mesh of k-points may change the gradient by up to a quarter, or by 0.04 × 10²¹ V/m² where it is small."]}, "run_times": {"this_property": ["r²SCAN single point with electric field gradients (6 atoms, 3,757 k-points): 63 s on 4 vCPUs (Intel Xeon).", "r²SCAN single point with electric field gradients on a coarser k-mesh as a check (6 atoms, 1,764 k-points): 23 s on 4 vCPUs (Intel Xeon).", "r²SCAN single point (6 atoms, 864 k-points): 14 s on 4 vCPUs (AMD EPYC).", "Together these used 6.7 vCPU-minutes."]}}